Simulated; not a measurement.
{"formula": "Zr(O2)(SO4)", "space_group": "Pnma", "property": "band gap", "method": {"name": "HSE06, without phonons or spin–orbit coupling, but for the values that name the coupling", "program": "dft", "known_error": "In our tests on crystals other than halides to which it gave 4 to 6 eV, HSE06 missed 14 measured band gaps by 0.4 eV on average, nearly always too narrow, and 28 edges of absorption by as much, either way."}, "notes": ["Coordinates of k are in the reciprocal axes of the conventional cell."], "structure": {"cell": {"a": 11.405, "b": 5.681, "c": 6.858}, "sites": [["Zr", "4c", 0.0705, 0.25, 0.1661], ["S", "4c", 0.3557, 0.25, 0.9544], ["O", "4c", 0.2525, 0.25, 0.0811], ["O", "4c", 0.4622, 0.25, 0.0749], ["O", "8d", 0.053, 0.0005, 0.9356], ["O", "8d", 0.1469, 0.5387, 0.331]], "relaxed_in": "r²SCAN", "starting_structure": "a calculated one from the Alexandria database"}, "values": {"band_gap_eV": 4.17, "gap_type": "direct", "valence_top_at": "zone-boundary point k = (0, 0, 0.5)", "conduction_bottom_at": "zone-boundary point k = (0, 0, 0.5)", "least_direct_gap_eV": 4.17, "band_gap_with_spin_orbit_eV": 4.18}, "ground_state": {"method": "r²SCAN", "program": "dft", "energy_above_hull_meV_per_atom": 91, "band_gap_eV": 2.84, "magnetic_order": "none"}, "notes_on_the_results": {"notes": ["The valence bands are as high at the zone-boundary point k = (0.5, 0, 0.5), to within 0.01 eV.", "The gap with spin–orbit coupling is HSE06's, plus the 0.01 eV that the coupling adds to the gap in r²SCAN on this structure."]}, "run_times": {"this_property": ["HSE06 single point with band energies (32 atoms, 24 k-points, bands at 2 k-points): 34 s on 16 vCPUs (AMD EPYC).", "r²SCAN+SOC single point with band energies (32 atoms, 24 k-points, with a search for the band edges over many further k-points): 22 s on 16 vCPUs (AMD EPYC).", "Together these used 15 vCPU-minutes.", "Of these, the runs added for a study of the band edges with spin–orbit coupling (methods run: r²SCAN+SOC) used 5.9 vCPU-minutes.", "A calculation may also rest on runs that weren't added for it."]}}